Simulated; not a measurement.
{"formula": "TiRuRhGa", "space_group": "F-43m", "property": "Mössbauer parameters", "of": {"nucleus": "99Ru"}, "method": {"name": "r²SCAN", "program": "dft", "known_error": "In our tests its isomer shifts missed 11 measured ones by 0.06 mm/s on average, of a range of 1.9."}, "notes": ["The parameters are for atoms at rest. Velocities are for the γ ray of 89.4 keV.", "The isomer shift is against Ru metal, from the density at the nucleus by a straight line that is fitted to the measured shifts of 11 sites. Four of those are complex ions, which we calculated in salts of our own choice."], "values": {"sites": {"Ru": {"isomer_shift_mm_per_s": -0.42, "quadrupole_coupling_mm_per_s": 0}}}, "structure": {"cell": {"a": 6.054}, "sites": [["Ti", "4a", 0, 0, 0], ["Ru", "4c", 0.25, 0.25, 0.25], ["Rh", "4d", 0.75, 0.75, 0.75], ["Ga", "4b", 0.5, 0.5, 0.5]], "relaxed_in": "r²SCAN", "starting_structure": "a calculated one from the Alexandria database"}, "ground_state": {"method": "r²SCAN", "program": "dft", "energy_above_hull_meV_per_atom": 0, "magnetic_order": "none"}, "notes_on_the_results": {"notes": ["By Löwdin's projections, Ru's d orbitals hold 7.51 electrons. These counts move charge from anions to cations, so they compare only between sites with like neighbours, and to about 0.03 electron."]}, "run_times": {"this_property": ["r²SCAN single point with electric field gradients, 2 runs (4 atoms): 15 s (19×19×19 k-mesh) and 32 s (26×26×26 k-mesh) on 4 vCPUs (AMD EPYC).", "r²SCAN single point (4 atoms, 16×16×16 k-mesh): 13 s on 4 vCPUs (AMD EPYC).", "Together these used 4.0 vCPU-minutes."]}}